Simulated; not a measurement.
{"material": "monolayer TiS₃ on Rh(100)", "family": "contacts to monolayer semiconductors", "design": {"channel": "TiS3", "contact": "Rh", "face": "(100)"}, "system": "monolayer TiS₃ on Rh(100)", "channel": "TiS₃", "contact": "Rh", "contact_structure": "fcc", "contact_face": "(100)", "method": "One unstrained sheet on a slab of the contact, relaxed in r²SCAN+rVV10 by our DFT code, with 0.1 eV of Gaussian smearing, from a structure that the learned potential PET-MAD had chosen and relaxed. The free sheet's HSE06 band edges, with spin–orbit shifts from r²SCAN in VASP, are placed by the electrostatic potential at the sheet's innermost atoms. The values are the cells' weighted mean.", "check_against_measurements": {"summary": "Against published spectra of 18 monolayers on clean conductors (such as those of Bruix et al.), hole barriers were 0.20 eV off (root mean square, and 0.64 at worst), and the change from one channel to another 0.13 eV off, while three monolayer transistors' electron barriers (Xing et al. and Liu et al.) were 0.16 to 0.63 eV under the calculated ones. The change from one contact to another is much less sure: in those spectra it was 0.23 eV off, no better than predicting no change (0.20), and in devices, mostly of thicker flakes that were calculated as one sheet, it was 0.34 eV off against 0.42, a gain that rests on one laboratory's series, with only 5 of 14 large calculated changes measured at half their size or more. One more measured contact gave no result, as its relaxation didn't settle. A later comparison, with one spectrum each of MoSSe, WSSe, PtTe₂, phosphorene, arsenene and PbI₂ (such as that of Sakano et al.), was worse: their hole barriers were 0.38 eV off (0.73 for phosphorene), and a change of channel 0.41 eV, against 0.73 for predicting none. Beyond those, only the dichalcogenides of Mo and W, PtSe₂, InSe and GaSe were compared. The other properties, the metallic compounds and most of the other contacts weren't.", "properties": {"electron barrier": {"bar": "missed, with an error of 0.23 eV in a change of contact in spectra, against 0.20 for predicting no change, though it met the bar in devices and, over all the spectra, for a change of channel", "least_change_taken_as_resolved": "0.45 eV"}, "hole barrier": {"bar": "missed, with an error of 0.23 eV in a change of contact in spectra, against 0.20 for predicting no change, though it met the bar in devices and, over all the spectra, for a change of channel", "least_change_taken_as_resolved": "0.45 eV"}}, "failed": {"a barrier's change between two contacts, against spectra": "an error in a change of 0.23 eV, against a bar of 0.40 and 0.20 for predicting no change, though it beat that against devices"}}, "limits": "This is an ideal, clean and static contact to an undoped sheet, unlike a metal that is evaporated straight onto one. The free sheet's edges are moved rigidly, which leaves out the contact's screening of the gap and the mixing of their states. Barriers read from transistors can be far lower. Only pure Fe, Co and Ni have spin, and no charge density wave is looked for, though a contact's free top layer can relax into one. The sheet can shift one thin slab's work function by up to about 0.3 eV.", "caution": "Some of these results are doubtful; see the notes after them.", "definitions": "The electron barrier is the sheet's conduction edge less the Fermi level, and the hole barrier the Fermi level less its valence edge. The spacing is between the two facing planes of atoms. The work of separation parts the two without letting either relax.", "free_sheet": {"structure": "ZrSe₃ type", "lattice_A": [3.401, 5.006], "ionisation_energy_eV": 5.817, "electron_affinity_eV": 4.702}, "values": {"electron_barrier_eV": 0.223, "hole_barrier_eV": 0.893, "work_function_of_slab_underside_eV": 5.209, "vacuum_level_change_on_adding_sheet_eV": -0.21, "rigid_work_of_separation_J_per_m2": 3.465, "spacing_between_outer_planes_A": 1.906}, "cells": [{"contact_thickness": "5 planes", "contact_strains": [0.004, -0.0148], "area_A2": 85.13, "weight": 0.5, "values": {"electron_barrier_eV": 0.225, "hole_barrier_eV": 0.891, "work_function_of_slab_underside_eV": 5.22, "vacuum_level_change_on_adding_sheet_eV": -0.221, "rigid_work_of_separation_J_per_m2": 3.495, "spacing_between_outer_planes_A": 1.903}, "largest_force_eV_per_A": 0.033, "structure_from_learned_potential": {"cell_A": [[-6.802, 5.006, 0.0], [-3.401, -10.012, 0.0], [0.0, 0.0, 29.282]], "symbols": ["Ti", "Ti", "S", "S", "S", "S", "S", "S", "Ti", "Ti", "S", "S", "S", "S", "S", "S", "Ti", "Ti", "S", "S", "S", "S", "S", "S", "Ti", "Ti", "S", "S", "S", "S", "S", "S", "Ti", "Ti", "S", "S", "S", "S", "S", "S", "Rh", "Rh", "Rh", "Rh", "Rh", "Rh", "Rh", "Rh", "Rh", "Rh", "Rh", "Rh", "Rh", "Rh", "Rh", "Rh", "Rh", "Rh", "Rh", "Rh", "Rh", "Rh", "Rh", "Rh", "Rh", "Rh", "Rh", "Rh", "Rh", "Rh", "Rh", "Rh", "Rh", "Rh", "Rh", "Rh", "Rh", "Rh", "Rh", "Rh", "Rh", "Rh", "Rh", "Rh", "Rh", "Rh", "Rh", "Rh", "Rh", "Rh", "Rh", "Rh", "Rh", "Rh", "Rh", "Rh", "Rh", "Rh", "Rh", "Rh"], "positions_A": [[-13.618, -11.668, 20.772], [-11.835, -9.196, 17.917], [-13.635, -10.811, 15.915], [-11.913, -10.625, 22.25], [-13.737, -8.163, 16.591], [-11.904, -7.727, 22.234], [-13.556, -9.176, 19.761], [-11.937, -11.659, 19.009], [-13.602, -6.68, 20.738], [-11.813, -4.251, 18.163], [-13.463, -5.188, 16.593], [-11.914, -5.69, 22.248], [-13.576, -2.54, 15.917], [-11.907, -2.7, 22.262], [-13.645, -4.181, 19.759], [-11.898, -6.7, 18.969], [-10.21, -11.658, 20.778], [-8.564, -9.163, 17.916], [-10.231, -10.537, 16.569], [-8.497, -10.649, 22.243], [-10.169, -7.819, 16.57], [-8.492, -7.751, 22.242], [-10.2, -9.182, 19.744], [-8.504, -11.655, 18.972], [-10.19, -6.708, 20.773], [-8.497, -4.174, 18.257], [-10.138, -5.376, 16.767], [-8.492, -5.716, 22.282], [-10.08, -3.225, 16.753], [-8.51, -2.649, 22.282], [-10.221, -4.221, 19.971], [-8.462, -6.697, 19.005], [-6.783, -6.7, 20.77], [-5.182, -4.094, 18.164], [-6.917, -5.118, 16.749], [-5.098, -5.666, 22.267], [-6.858, -2.974, 16.772], [-5.085, -2.674, 22.246], [-6.776, -4.131, 19.972], [-5.097, -6.675, 18.944], [-5.188, 1.67, 14.789], [-2.583, 0.811, 14.608], [-0.008, -0.05, 14.505], [-5.91, -0.826, 14.486], [-3.399, -1.669, 14.84], [-0.891, -2.512, 14.487], [-6.794, -3.287, 14.508], [-4.22, -4.152, 14.61], [-1.614, -5.008, 14.791], [-7.625, -5.793, 14.645], [-5.101, -6.677, 14.546], [-2.577, -7.558, 14.644], [-5.952, 3.337, 12.657], [-6.802, -7.509, 12.657], [-4.251, -8.343, 12.657], [-6.802, 0.834, 12.657], [-4.251, 0.0, 12.657], [-1.7, -0.834, 12.657], [-7.652, -1.669, 12.657], [-5.102, -2.503, 12.657], [-2.551, -3.337, 12.657], [-8.503, -4.172, 12.657], [-5.952, -5.006, 12.657], [-3.401, -5.84, 12.657], [-3.401, -10.012, 10.753], [-7.652, -5.84, 10.753], [-5.102, -6.675, 10.753], [-0.85, -2.503, 10.753], [-5.102, 1.669, 10.753], [-2.551, 0.834, 10.753], [-1.7, -5.006, 10.753], [-5.952, -0.834, 10.753], [-3.401, -1.669, 10.753], [-2.551, -7.509, 10.753], [-6.802, -3.337, 10.753], [-4.251, -4.172, 10.753], [-4.251, -8.343, 8.833], [-8.503, -4.172, 8.833], [-5.952, -5.006, 8.833], [-1.7, -0.834, 8.833], [-5.952, 3.337, 8.833], [-6.802, -7.509, 8.833], [-2.551, -3.337, 8.833], [-6.802, 0.834, 8.833], [-4.251, 0.0, 8.833], [-3.401, -5.84, 8.833], [-7.652, -1.669, 8.833], [-5.102, -2.503, 8.833], [-5.102, -6.675, 7.0], [-2.551, -7.509, 7.0], [-6.802, -3.337, 7.0], [-2.551, 0.834, 7.0], [-3.401, -10.012, 7.0], [-7.652, -5.84, 7.0], [-3.401, -1.669, 7.0], [-0.85, -2.503, 7.0], [-5.102, 1.669, 7.0], [-4.251, -4.172, 7.0], [-1.7, -5.006, 7.0], [-5.952, -0.834, 7.0]]}, "structure_after_dft": {"cell_A": [[-6.802, 5.006, 0.0], [-3.401, -10.012, 0.0], [0.0, 0.0, 29.282]], "symbols": ["Ti", "Ti", "S", "S", "S", "S", "S", "S", "Ti", "Ti", "S", "S", "S", "S", "S", "S", "Ti", "Ti", "S", "S", "S", "S", "S", "S", "Ti", "Ti", "S", "S", "S", "S", "S", "S", "Ti", "Ti", "S", "S", "S", "S", "S", "S", "Rh", "Rh", "Rh", "Rh", "Rh", "Rh", "Rh", "Rh", "Rh", "Rh", "Rh", "Rh", "Rh", "Rh", "Rh", "Rh", "Rh", "Rh", "Rh", "Rh", "Rh", "Rh", "Rh", "Rh", "Rh", "Rh", "Rh", "Rh", "Rh", "Rh", "Rh", "Rh", "Rh", "Rh", "Rh", "Rh", "Rh", "Rh", "Rh", "Rh", "Rh", "Rh", "Rh", "Rh", "Rh", "Rh", "Rh", "Rh", "Rh", "Rh", "Rh", "Rh", "Rh", "Rh", "Rh", "Rh", "Rh", "Rh", "Rh", "Rh"], "positions_A": [[-13.623, -11.664, 20.723], [-11.841, -9.146, 17.908], [-13.647, -10.835, 15.892], [-11.916, -10.633, 22.23], [-13.707, -8.14, 16.598], [-11.904, -7.719, 22.213], [-13.572, -9.171, 19.756], [-11.948, -11.648, 18.977], [-13.602, -6.674, 20.717], [-11.87, -4.288, 18.101], [-13.497, -5.208, 16.598], [-11.904, -5.681, 22.228], [-13.561, -2.513, 15.891], [-11.904, -2.689, 22.228], [-13.633, -4.177, 19.757], [-11.896, -6.707, 18.958], [-10.216, -11.641, 20.742], [-8.562, -9.208, 17.908], [-10.259, -10.538, 16.578], [-8.498, -10.635, 22.214], [-10.145, -7.816, 16.578], [-8.485, -7.721, 22.229], [-10.201, -9.177, 19.755], [-8.506, -11.646, 18.958], [-10.186, -6.713, 20.742], [-8.5, -4.17, 18.264], [-10.118, -5.423, 16.766], [-8.481, -5.684, 22.23], [-10.094, -3.234, 16.749], [-8.52, -2.659, 22.229], [-10.241, -4.222, 19.92], [-8.454, -6.706, 18.977], [-6.779, -6.69, 20.723], [-5.13, -4.053, 18.099], [-6.907, -5.108, 16.748], [-5.097, -5.654, 22.229], [-6.884, -2.914, 16.766], [-5.097, -2.661, 22.227], [-6.76, -4.12, 19.92], [-5.1, -6.674, 18.905], [-5.17, 1.652, 14.794], [-2.556, 0.822, 14.618], [-0.0, -0.026, 14.51], [-5.921, -0.841, 14.484], [-3.4, -1.668, 14.777], [-0.88, -2.496, 14.484], [-6.801, -3.311, 14.511], [-4.246, -4.159, 14.618], [-1.631, -4.988, 14.795], [-7.644, -5.8, 14.628], [-5.101, -6.675, 14.512], [-2.559, -7.55, 14.628], [-5.952, 3.337, 12.671], [-6.802, -7.509, 12.671], [-4.251, -8.343, 12.671], [-6.802, 0.834, 12.671], [-4.251, 0.0, 12.671], [-1.7, -0.834, 12.671], [-7.652, -1.669, 12.671], [-5.102, -2.503, 12.671], [-2.551, -3.337, 12.671], [-8.503, -4.172, 12.671], [-5.952, -5.006, 12.671], [-3.401, -5.84, 12.671], [-3.401, -10.012, 10.774], [-7.652, -5.84, 10.774], [-5.102, -6.675, 10.774], [-0.85, -2.503, 10.774], [-5.102, 1.669, 10.774], [-2.551, 0.834, 10.774], [-1.7, -5.006, 10.774], [-5.952, -0.834, 10.774], [-3.401, -1.669, 10.774], [-2.551, -7.509, 10.774], [-6.802, -3.337, 10.774], [-4.251, -4.172, 10.774], [-4.251, -8.343, 8.861], [-8.503, -4.172, 8.861], [-5.952, -5.006, 8.861], [-1.7, -0.834, 8.861], [-5.952, 3.337, 8.861], [-6.802, -7.509, 8.861], [-2.551, -3.337, 8.861], [-6.802, 0.834, 8.861], [-4.251, 0.0, 8.861], [-3.401, -5.84, 8.861], [-7.652, -1.669, 8.861], [-5.102, -2.503, 8.861], [-5.102, -6.675, 7.027], [-2.551, -7.509, 7.027], [-6.802, -3.337, 7.027], [-2.551, 0.834, 7.027], [-3.401, -10.012, 7.027], [-7.652, -5.84, 7.027], [-3.401, -1.669, 7.027], [-0.85, -2.503, 7.027], [-5.102, 1.669, 7.027], [-4.251, -4.172, 7.027], [-1.7, -5.006, 7.027], [-5.952, -0.834, 7.027]]}}, {"contact_thickness": "6 planes", "contact_strains": [0.004, -0.0148], "area_A2": 85.13, "weight": 0.5, "values": {"electron_barrier_eV": 0.221, "hole_barrier_eV": 0.895, "work_function_of_slab_underside_eV": 5.198, "vacuum_level_change_on_adding_sheet_eV": -0.2, "rigid_work_of_separation_J_per_m2": 3.435, "spacing_between_outer_planes_A": 1.908}, "largest_force_eV_per_A": 0.02, "structure_from_learned_potential": {"cell_A": [[-6.802, 5.006, 0.0], [-3.401, -10.012, 0.0], [0.0, 0.0, 31.198]], "symbols": ["Ti", "Ti", "S", "S", "S", "S", "S", "S", "Ti", "Ti", "S", "S", "S", "S", "S", "S", "Ti", "Ti", "S", "S", "S", "S", "S", "S", "Ti", "Ti", "S", "S", "S", "S", "S", "S", "Ti", "Ti", "S", "S", "S", "S", "S", "S", "Rh", "Rh", "Rh", "Rh", "Rh", "Rh", "Rh", "Rh", "Rh", "Rh", "Rh", "Rh", "Rh", "Rh", "Rh", "Rh", "Rh", "Rh", "Rh", "Rh", "Rh", "Rh", "Rh", "Rh", "Rh", "Rh", "Rh", "Rh", "Rh", "Rh", "Rh", "Rh", "Rh", "Rh", "Rh", "Rh", "Rh", "Rh", "Rh", "Rh", "Rh", "Rh", "Rh", "Rh", "Rh", "Rh", "Rh", "Rh", "Rh", "Rh", "Rh", "Rh", "Rh", "Rh", "Rh", "Rh", "Rh", "Rh", "Rh", "Rh", "Rh", "Rh", "Rh", "Rh", "Rh", "Rh", "Rh", "Rh", "Rh", "Rh", "Rh", "Rh"], "positions_A": [[-16.994, -10.043, 22.69], [-15.302, -7.511, 20.172], [-16.941, -8.714, 18.682], [-15.296, -9.05, 24.198], [-16.884, -6.562, 18.667], [-15.314, -5.984, 24.196], [-17.025, -7.557, 21.886], [-15.266, -10.033, 20.921], [-17.021, -4.991, 22.687], [-15.236, -2.52, 19.832], [-17.036, -4.136, 17.829], [-15.316, -3.948, 24.164], [-17.139, -1.489, 18.506], [-15.307, -1.049, 24.15], [-16.959, -2.5, 21.676], [-15.34, -4.983, 20.922], [-13.587, -10.035, 22.686], [-11.986, -7.43, 20.079], [-13.72, -8.456, 18.664], [-11.901, -9.0, 24.181], [-13.662, -6.312, 18.686], [-11.89, -6.008, 24.162], [-13.581, -7.467, 21.886], [-11.902, -10.011, 20.859], [-13.613, -4.982, 22.692], [-11.967, -2.49, 19.832], [-13.633, -3.862, 18.484], [-11.901, -3.972, 24.156], [-13.57, -1.145, 18.486], [-11.894, -1.073, 24.159], [-13.603, -2.506, 21.659], [-11.906, -4.98, 20.887], [-10.202, -5.009, 22.653], [-8.414, -2.583, 20.078], [-10.063, -3.519, 18.507], [-8.516, -4.019, 24.164], [-10.173, -0.871, 17.83], [-8.507, -1.028, 24.178], [-10.246, -2.511, 21.675], [-8.498, -5.031, 20.885], [-5.016, 1.665, 16.702], [-2.51, 0.844, 16.4], [0.001, -0.001, 16.753], [-5.979, -0.884, 16.558], [-3.393, -1.617, 16.421], [-0.819, -2.483, 16.522], [-6.81, -3.388, 16.419], [-4.224, -4.123, 16.558], [-1.7, -5.008, 16.459], [-7.694, -5.85, 16.401], [-5.188, -6.672, 16.702], [-2.584, -7.532, 16.521], [-5.952, 3.337, 14.571], [-6.802, -7.509, 14.571], [-4.251, -8.343, 14.571], [-6.802, 0.834, 14.571], [-4.251, 0.0, 14.571], [-1.7, -0.834, 14.571], [-7.652, -1.669, 14.571], [-5.102, -2.503, 14.571], [-2.551, -3.337, 14.571], [-8.503, -4.172, 14.571], [-5.952, -5.006, 14.571], [-3.401, -5.84, 14.571], [-3.401, -10.012, 12.671], [-7.652, -5.84, 12.671], [-5.102, -6.675, 12.671], [-0.85, -2.503, 12.671], [-5.102, 1.669, 12.671], [-2.551, 0.834, 12.671], [-1.7, -5.006, 12.671], [-5.952, -0.834, 12.671], [-3.401, -1.669, 12.671], [-2.551, -7.509, 12.671], [-6.802, -3.337, 12.671], [-4.251, -4.172, 12.671], [-4.251, -8.343, 10.748], [-8.503, -4.172, 10.748], [-5.952, -5.006, 10.748], [-1.7, -0.834, 10.748], [-5.952, 3.337, 10.748], [-6.802, -7.509, 10.748], [-2.551, -3.337, 10.748], [-6.802, 0.834, 10.748], [-4.251, 0.0, 10.748], [-3.401, -5.84, 10.748], [-7.652, -1.669, 10.748], [-5.102, -2.503, 10.748], [-5.102, -6.675, 8.833], [-2.551, -7.509, 8.833], [-6.802, -3.337, 8.833], [-2.551, 0.834, 8.833], [-3.401, -10.012, 8.833], [-7.652, -5.84, 8.833], [-3.401, -1.669, 8.833], [-0.85, -2.503, 8.833], [-5.102, 1.669, 8.833], [-4.251, -4.172, 8.833], [-1.7, -5.006, 8.833], [-5.952, -0.834, 8.833], [-5.952, -5.006, 7.0], [-3.401, -5.84, 7.0], [-7.652, -1.669, 7.0], [-6.802, -7.509, 7.0], [-4.251, -8.343, 7.0], [-8.503, -4.172, 7.0], [-4.251, 0.0, 7.0], [-1.7, -0.834, 7.0], [-5.952, 3.337, 7.0], [-5.102, -2.503, 7.0], [-2.551, -3.337, 7.0], [-6.802, 0.834, 7.0]]}, "structure_after_dft": {"cell_A": [[-6.802, 5.006, 0.0], [-3.401, -10.012, 0.0], [0.0, 0.0, 31.198]], "symbols": ["Ti", "Ti", "S", "S", "S", "S", "S", "S", "Ti", "Ti", "S", "S", "S", "S", "S", "S", "Ti", "Ti", "S", "S", "S", "S", "S", "S", "Ti", "Ti", "S", "S", "S", "S", "S", "S", "Ti", "Ti", "S", "S", "S", "S", "S", "S", "Rh", "Rh", "Rh", "Rh", "Rh", "Rh", "Rh", "Rh", "Rh", "Rh", "Rh", "Rh", "Rh", "Rh", "Rh", "Rh", "Rh", "Rh", "Rh", "Rh", "Rh", "Rh", "Rh", "Rh", "Rh", "Rh", "Rh", "Rh", "Rh", "Rh", "Rh", "Rh", "Rh", "Rh", "Rh", "Rh", "Rh", "Rh", "Rh", "Rh", "Rh", "Rh", "Rh", "Rh", "Rh", "Rh", "Rh", "Rh", "Rh", "Rh", "Rh", "Rh", "Rh", "Rh", "Rh", "Rh", "Rh", "Rh", "Rh", "Rh", "Rh", "Rh", "Rh", "Rh", "Rh", "Rh", "Rh", "Rh", "Rh", "Rh", "Rh", "Rh"], "positions_A": [[-16.99, -10.048, 22.649], [-15.303, -7.507, 20.174], [-16.919, -8.769, 18.676], [-15.284, -9.019, 24.136], [-16.897, -6.574, 18.652], [-15.324, -5.995, 24.136], [-17.047, -7.558, 21.824], [-15.256, -10.042, 20.884], [-17.026, -4.988, 22.63], [-15.25, -2.473, 19.818], [-17.048, -4.156, 17.808], [-15.319, -3.958, 24.137], [-17.107, -1.458, 18.502], [-15.306, -1.044, 24.121], [-16.976, -2.496, 21.664], [-15.352, -4.972, 20.884], [-13.581, -10.026, 22.63], [-11.93, -7.39, 20.001], [-13.71, -8.442, 18.651], [-11.9, -8.99, 24.136], [-13.689, -6.244, 18.676], [-11.902, -5.996, 24.137], [-13.561, -7.456, 21.825], [-11.903, -10.01, 20.811], [-13.617, -4.966, 22.649], [-11.956, -2.53, 19.818], [-13.657, -3.861, 18.488], [-11.9, -3.959, 24.121], [-13.55, -1.144, 18.488], [-11.888, -1.044, 24.137], [-13.603, -2.501, 21.66], [-11.906, -4.97, 20.866], [-10.202, -5.004, 22.627], [-8.475, -2.618, 20.001], [-10.1, -3.547, 18.502], [-8.502, -4.012, 24.137], [-10.16, -0.85, 17.809], [-8.505, -1.019, 24.136], [-10.231, -2.507, 21.664], [-8.498, -5.038, 20.866], [-5.033, 1.689, 16.706], [-2.524, 0.828, 16.395], [0.0, -0.0, 16.632], [-5.965, -0.871, 16.526], [-3.404, -1.641, 16.424], [-0.844, -2.493, 16.524], [-6.8, -3.366, 16.422], [-4.238, -4.136, 16.526], [-1.7, -5.006, 16.424], [-7.679, -5.834, 16.395], [-5.17, -6.695, 16.706], [-2.557, -7.519, 16.523], [-5.952, 3.337, 14.575], [-6.802, -7.509, 14.575], [-4.251, -8.343, 14.575], [-6.802, 0.834, 14.575], [-4.251, 0.0, 14.575], [-1.7, -0.834, 14.575], [-7.652, -1.669, 14.575], [-5.102, -2.503, 14.575], [-2.551, -3.337, 14.575], [-8.503, -4.172, 14.575], [-5.952, -5.006, 14.575], [-3.401, -5.84, 14.575], [-3.401, -10.012, 12.693], [-7.652, -5.84, 12.693], [-5.102, -6.675, 12.693], [-0.85, -2.503, 12.693], [-5.102, 1.669, 12.693], [-2.551, 0.834, 12.693], [-1.7, -5.006, 12.693], [-5.952, -0.834, 12.693], [-3.401, -1.669, 12.693], [-2.551, -7.509, 12.693], [-6.802, -3.337, 12.693], [-4.251, -4.172, 12.693], [-4.251, -8.343, 10.776], [-8.503, -4.172, 10.776], [-5.952, -5.006, 10.776], [-1.7, -0.834, 10.776], [-5.952, 3.337, 10.776], [-6.802, -7.509, 10.776], [-2.551, -3.337, 10.776], [-6.802, 0.834, 10.776], [-4.251, 0.0, 10.776], [-3.401, -5.84, 10.776], [-7.652, -1.669, 10.776], [-5.102, -2.503, 10.776], [-5.102, -6.675, 8.866], [-2.551, -7.509, 8.866], [-6.802, -3.337, 8.866], [-2.551, 0.834, 8.866], [-3.401, -10.012, 8.866], [-7.652, -5.84, 8.866], [-3.401, -1.669, 8.866], [-0.85, -2.503, 8.866], [-5.102, 1.669, 8.866], [-4.251, -4.172, 8.866], [-1.7, -5.006, 8.866], [-5.952, -0.834, 8.866], [-5.952, -5.006, 7.038], [-3.401, -5.84, 7.038], [-7.652, -1.669, 7.038], [-6.802, -7.509, 7.038], [-4.251, -8.343, 7.038], [-8.503, -4.172, 7.038], [-4.251, 0.0, 7.038], [-1.7, -0.834, 7.038], [-5.952, 3.337, 7.038], [-5.102, -2.503, 7.038], [-2.551, -3.337, 7.038], [-6.802, 0.834, 7.038]]}}], "notes_on_the_results": {"notes": ["in the first cell, the atoms of the sheet's lowest plane lie from 1.28 to 2.15 Å over the contact's top plane, and the barriers are means over places that differ by up to 0.13 eV", "in the second cell, the atoms of the sheet's lowest plane lie from 1.29 to 2.16 Å over the contact's top plane, and the barriers are means over places that differ by up to 0.13 eV", "in the slab's own method the sheet's conduction edge lies at −0.15 eV from the Fermi level, so with 0.1 eV of smearing electrons enter that band and hold the Fermi level there; the electron barrier uses HSE06's edge with its spin–orbit shift, which lies at +0.37 eV from that one", "a bond in the sheet has changed by over 10%, so the barriers only say where the free sheet's edges would lie"]}, "run_times": ["starting structure from the learned potential PET-MAD, 2 runs (100 to 112 atoms): 149 to 157 s each on 16 vCPUs (AMD EPYC).", "r²SCAN+rVV10 relaxation in our DFT code, 2 runs (100 to 112 atoms): 247 to 270 s each on 60 vCPUs (AMD EPYC).", "r²SCAN+rVV10 single point in our DFT code, 2 runs (100 to 112 atoms): 160 to 185 s each on 60 vCPUs (AMD EPYC).", "r²SCAN+rVV10 single points on the whole and its two parts in our DFT code, 2 runs (100 to 112 atoms): 146 to 187 s each on 60 vCPUs (AMD EPYC)."]}